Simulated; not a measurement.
{"formula": "InGeF5", "space_group": "Immm", "property": "large polarons", "method": {"name": "r²SCAN, by Fröhlich's model and Feynman's solution of it, from the band masses, the Born charges and the vibrations at Γ", "program": "dft", "known_error": "In our tests on six simple semiconductors and halides, the electrons' coupling lay within 20% of the value that follows from measurements in five (listed by Devreese, arXiv:cond-mat/0004497) and was half of it in CuCl (whose measured phonon we took from memory), and holes, edges of d or f bands and compounds of Pb, Bi or Po weren't tested."}, "notes": ["Spin–orbit coupling is left out. Where an edge is made of the levels of In, other than s levels, it can change that carrier's mass severalfold, and the other values change with the mass.", "Masses are in electron masses, at the polar phonons' energy from each band edge, and α is the Fröhlich coupling. The model leaves out short-range forces, which can trap a carrier whatever its α.", "Here k is in the reciprocal vectors of the cell that is given.", "The remaining notes are on the crystal's structure and ground state.", "The gap of a halide in r²SCAN is typically 25 to 35% too narrow, by our tests."], "caution": "Some of these results are doubtful; see the notes after them.", "values": {"electron_frohlich_coupling": null, "electron_polaron_binding_meV": null, "electron_polaron_mass_m_e": null, "hole_frohlich_coupling": null, "hole_polaron_binding_meV": null, "hole_polaron_mass_m_e": null, "mean_longitudinal_polar_phonon_meV": null}, "structure": {"cell": {"a": 4.098, "b": 6.768, "c": 8.292}, "sites": [["In", "2a", 0, 0, 0], ["Ge", "2c", 0.5, 0.5, 0], ["F", "2b", 0, 0.5, 0.5], ["F", "4g", 0, 0.307, 0], ["F", "4i", 0, 0, 0.2502]], "relaxed_in": "r²SCAN", "starting_structure": "a guess, made by putting other elements into a known structure and scaling its cell"}, "ground_state": {"method": "r²SCAN", "program": "dft", "energy_above_hull_meV_per_atom": 145, "magnetic_order": "none"}, "notes_on_the_results": {"notes": ["A vibration at Γ is imaginary, at 206i cm⁻¹, so the crystal would distort. That vibration's kinetic energy is 63% F and 36% Ge.", "ε∞ is 2.65. What follows is for the undistorted crystal, and leaves out any vibration that stays imaginary with the long wave's own field. By the others, 1/ε∞ − 1/ε₀, as a mean over directions, is 0.424, which is over 1/ε∞, as it can be only in an unstable crystal. The longitudinal polar modes that screen most lie between 6 and 67 meV. One mean stands for them only roughly. Of all this, only ε∞ counts as a value.", "Electrons, at the zone-boundary point k = (0, 0.5, 0.5): the conductivity mass is 0.79, and α uses ⟨√m⟩² = 0.82. Summed over the polar modes, α is 9.06, and with a mean phonon of 29 meV the length √(ħ/2mω) is 12.8 Å. The polaron is bound by 331 meV, and its mass is 87. With the band's anisotropy, the coupling is taken to add to the polaron's mass as α = 9.97 would in a round band. The polaron's binding and mass are unsure, since so strongly coupled a carrier may well trap itself and hop, which a large polaron's model doesn't describe. None of these numbers for the electrons counts as a value, since the crystal would distort.", "Holes, at the zone-boundary point k = (0.5, 0.5, 0): the conductivity mass is 1.3, and α uses ⟨√m⟩² = 1.5. Summed over the polar modes, α is 12.45, and with a mean phonon of 28 meV the length √(ħ/2mω) is 9.5 Å. The polaron is bound by 540 meV, and its mass is 1300. With the band's anisotropy, the coupling is taken to add to the polaron's mass as α = 15.91 would in a round band. By direction and band, the masses run from about 0.72 to 6.4 or more, so one mass stands for them only roughly. The polaron's binding and mass are unsure, since so strongly coupled a carrier may well trap itself and hop, which a large polaron's model doesn't describe. None of these numbers for the holes counts as a value, since the crystal would distort."]}, "run_times": {"this_property": ["r²SCAN DFPT Γ-point phonons, permittivity and Born charges with their ground state (7 atoms, 96 k-points, further k-points of its own for the field's response): 27 s on 16 vCPUs (Intel Xeon).", "r²SCAN single point with band energies, 3 runs (7 atoms, 96 k-points): from 6 s (bands at 10 k-points) to 11 s (bands at 105 k-points) on 4 vCPUs (Intel Xeon), summing to 25 s.", "Together these used 8.9 vCPU-minutes."]}}